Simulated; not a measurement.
{"formula": "SrNiPaS3", "space_group": "Cmcm", "property": "refractive index and optical absorption", "method": {"name": "r²SCAN by independent particles, moved to HSE06's gap, without excitons, local fields, phonons or spin–orbit coupling", "program": "dft", "known_error": "We have no test on magnets, and in our tests on 54 other crystals with direct gaps over 1.2 eV, it missed the refractive index measured below the gap by 3% on average."}, "notes": ["Spin–orbit coupling, which is left out, splits a partly filled f shell, and may change the gap and this spectrum markedly.", "The onsets share the error of HSE06's gap. We have no test on such magnets, and in our tests on four magnetic dioxides of actinides HSE06 missed the measured gap by 0.3 eV on average.", "The remaining notes are on the crystal's structure and ground state.", "Few compounds of Pa have been made, so a missing competing phase is likelier than usual.", "A partly filled 5f shell has several states in r²SCAN, and a calculation can end in one that is up to 0.1 eV per atom above the lowest, with another gap and another ranking of the magnetic orders.", "r²SCAN puts the filled 5f levels of protactinium too high and the empty ones too low, so the real gap may be much wider than r²SCAN's.", "The ground state's two gaps alone don't show whether spin–orbit coupling has inverted the bands.", "r²SCAN can choose the wrong magnetic order, or give one to a crystal that really has none."], "caution": "Some of these results are doubtful; see the notes after them.", "structure": {"cell": {"a": 3.82, "b": 13.068, "c": 10.242}, "sites": [["Sr", "4c", 0, 0.2543, 0.25], ["Ni", "4c", 0, 0.5283, 0.25], ["Pa", "4a", 0, 0, 0], ["S", "4c", 0, 0.9309, 0.25], ["S", "8f", 0, 0.3618, 0.5777]], "relaxed_in": "r²SCAN", "starting_structure": "a calculated one from the Alexandria database"}, "values": {"refractive_index_at_long_wavelengths": 3.59, "electronic_permittivity": 12.9, "refractive_index_at_589_nm": 3.45, "refractive_index_at_589_nm_by_polarisation": {"along a": 2.6, "along b": 3.05, "along c": 4.44}, "birefringence_at_long_wavelengths": 0.877, "birefringence_at_589_nm": 1.843, "abbe_number": null, "onset_of_direct_absorption_at_1_per_μm_eV": 0.69, "onset_above_band_gap_eV": 0.04, "onset_of_direct_absorption_at_10_per_μm_eV": 0.97, "direct_absorption_at_589_nm_per_μm": 31, "efficiency_of_an_ideal_solar_cell_0.5_μm_thick_by_direct_absorption_percent": 21.0}, "ground_state": {"method": "r²SCAN", "program": "dft", "energy_above_hull_meV_per_atom": 30, "magnetic_order": "antiferromagnetic"}, "notes_on_the_results": {"notes": ["Every transition is moved up by 0.37 eV, which makes the least direct gap 0.65 eV, as in HSE06. That is also its band gap.", "The transition across r²SCAN's least direct gap is weak: its Kane energy 2|p|²/m is 0.02 eV, as a mean over polarisations (0.00 along a, 0.07 along b and 0.00 along c). The first transition at that point whose mean Kane energy is 1 eV or more lies 2.31 eV higher.", "Some polarisation reaches 1 per μm at 0.68 eV, and at 0.82 eV all of them do, a spread of 0.14 eV. By axis, it is first reached at 0.82 eV along a, 0.68 eV along b and 0.69 eV along c.", "Up to 8 eV, the mean ε₂, smoothed by 0.1 eV, has peaks of 11 at 1.1 eV, 9.3 at 2.2 eV, 5.2 at 4.2 eV and 7.6 at 5.3 eV.", "Light of 589 nm lies above the direct gap, so the index there is the real part of a complex one, which we haven't tested and which can change fast with the wavelength. The mean index doesn't rise from 656 nm to 486, where it is 3.40 and 2.78, so it has no Abbe number.", "Sunlight (AM1.5G) offers 61.1 mA/cm² above the band gap of 0.65 eV, of which a film 500 nm thick on a mirror, with no reflection at its front, absorbs 60.7. With only the radiative loss of a perfect absorber with that gap, a film's efficiency would be 21.0%. That is as uncertain as the absorption near the edge.", "The shift exceeds the gap that it corrects, so the strength of the absorption near the edge is uncertain. Where that absorption is strong, the index is uncertain too, even at long wavelengths. In a magnet one shift for all transitions is crude, and those within an ion's own shell, which colour many such crystals, are missing. With Pa, spin–orbit coupling could lower the edge by anything from almost nothing to about 1.2 eV, and no value from this spectrum is corrected for that. If p, d or f levels of Pa form a band edge, spin–orbit coupling mixes them, which can brighten a weak or forbidden transition, though not one that parity forbids, and can shrink the spread between polarisations. r²SCAN misplaces the f levels of Pa, so the transitions from or to them are unreliable.", "The remaining notes are on the crystal's structure and ground state.", "The ground state's moments on protactinium are the spins alone, without the orbital moments that spin–orbit coupling brings. The real moments on protactinium, and their order, may be quite different, or they may vanish."]}, "run_times": {"this_property": ["HSE06 single point with band energies, 5 runs (24 atoms, 12 k-points, spin-polarised): from 7.5 min (bands at 5 k-points) to 21 min (bands at 6 k-points) on 16 vCPUs, summing to 67 min.", "PBEsol+U single point, 2 runs (24 atoms, 6 k-points, spin-polarised): 43 s to 4.3 min each on 4 vCPUs (Intel Xeon).", "PBEsol+U search for the lowest filling of the orbitals (24 atoms, 6 k-points, spin-polarised, light settings): 99 s on 4 vCPUs (Intel Xeon).", "r²SCAN single point with independent-particle optics, 2 runs (24 atoms, 216 k-points, spin-polarised): 87 s (1 k-point for the optics, 118 empty bands) and 84 min (185 empty bands, k·p interpolation between the k-points) on 16 vCPUs (Intel Xeon).", "Together these used 41 vCPU-hours."]}}